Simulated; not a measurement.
{"formula": "Sr6Sn2ON", "space_group": "Fm-3m", "property": "orbital make-up of the electronic states", "method": {"name": "r²SCAN+rVV10, with Löwdin's projections of the states", "program": "our DFT code", "known_error": "In our tests on 61 crystals, our DFT code and VASP agreed within 0.05 eV on a centre and 1 point on a share nine times in ten, but another choice of orbitals often changes a share by 10 to 60% of itself, and typically moves a centre by 0.1 eV, or by 0.3 for an early metal's d and 0.7 for a metal's p."}, "notes": ["Our DFT code projects the states on free atoms' orbitals, made orthogonal by Löwdin's method, and our own script averages over energy, so counts and shares are approximate.", "A shell's centre is the mean energy of the middle 80% of its filled states, over all its element's atoms, and its marks are the means around their 10% and 90% points. Its count includes its share of the bonds, so a formally empty shell has one too.", "What a shell has below the lowest energy that is counted, as in the 2s bands of N, O and F, is left out, so its count can be short.", "Energies are from the Fermi level, and states are counted down to −12 eV, or −17 for Sn 5s. A shell may have gaps between its marks, so its centre is a mean and needn't be a level. Weight in a distant band can pull a mark far out, and the centre too.", "Densities of states are of both spins, and are converged to about 5%, except beside narrow peaks and in dips. Those at the Fermi level are averaged over about 0.1 eV, so beside a steep edge they take in its tail.", "The rest of the states lies in shells that aren't named, such as most elements' outer s, or in no orbital, as between the atoms. Most metals' empty p shells aren't projected on, so their neighbours' counts and shares take in part of that weight.", "The empty d shell of Sr is projected on for the shares, and not for the counts.", "The d shell of Sr is wide enough to take in part of the neighbours' states, so its weight at the Fermi level can be too high.", "These states are calculated without spin–orbit coupling, which would split Sn 5p."], "values": {"filled_shells": {"Sn 5s": {"electrons_per_atom": 1.7, "centre_eV": -6.15, "lower_mark_eV": -6.4, "upper_mark_eV": -5.6}, "Sn 5p": {"electrons_per_atom": 4.2, "centre_eV": -0.65, "lower_mark_eV": -1.5, "upper_mark_eV": -0.1}, "O 2p": {"electrons_per_atom": 5.4, "centre_eV": -3.2, "lower_mark_eV": -3.3, "upper_mark_eV": -2.4}, "N 2p": {"electrons_per_atom": 4.9, "centre_eV": -1.0, "lower_mark_eV": -1.6, "upper_mark_eV": -0.6}}, "states_at_the_fermi_level_per_eV_per_atom": 0.5, "mean_states_per_eV_per_atom_in_ranges_from_the_fermi_level": {"−1.5 to 0 eV": 1.02, "−0.3 to 0 eV": 1.01, "0 to 0.3 eV": 0.26, "0 to 1.5 eV": 0.077}, "shares_at_the_fermi_level_percent": {"Sn 5p": 56, "Sr 4d": 39, "N 2p": 2, "the rest": 3}, "states_at_the_fermi_level_per_eV_per_atom_of_its_element": {"Sr 4d": 0.33, "Sn 5s": 0.005, "Sn 5p": 1.39, "O 2p": 0.024, "N 2p": 0.077}}, "structure": {"cell": {"a": 10.324}, "sites": [["Sr", "24e", 0.2517, 0, 0], ["Sn", "8c", 0.25, 0.25, 0.25], ["O", "4a", 0, 0, 0], ["N", "4b", 0.5, 0.5, 0.5]], "relaxed_in": "r²SCAN+rVV10", "starting_structure": "a calculated one from the Materials Project"}, "ground_state": {"method": "r²SCAN+rVV10", "program": "our DFT code", "energy_above_hull_meV_per_atom": 0, "magnetic_order": "none"}, "notes_on_the_results": {"notes": ["Within 1.5 eV of the Fermi level the density of states, per eV and atom and averaged over about 0.1 eV, is highest (1.37) at −1.15 eV. It stays above half of that from −1.48 to −0.98 eV. Unaveraged, it is under 0.002, as in a gap or a very light band, from about +0.74 to +1.09 eV."]}, "run_times": {"this_property": ["Our DFT code, r²SCAN+rVV10 single point with density of states, 2 runs (10 atoms, 6×6×6 k-mesh, 11×11×11 k-mesh for the density of states): 9 to 11 s each on 16 vCPUs (AMD EPYC).", "Of these, the runs added for the analysis of the shells (methods run: r²SCAN+rVV10) used 2.4 vCPU-minutes.", "Of these, the runs added for the analysis of the Fermi level (methods run: r²SCAN+rVV10) used 2.9 vCPU-minutes.", "A calculation may also rest on runs that weren't added for it."]}}